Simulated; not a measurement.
{"formula": "Ra2ZnBi2", "space_group": "Ibam", "property": "relaxed structure and formation energy", "method": {"name": "r²SCAN+rVV10", "program": "our DFT code", "known_error": "On compounds with a large volume per atom in our tests, it missed measured formation enthalpies by 0.06 eV per atom and volumes by 1.7% on average."}, "notes": ["A learned potential took the relaxation's first steps, and DFT finished it. No distortion of lower symmetry was looked for, except any that an order of spins or orbitals brings, so the crystal may be unstable against one.", "The values with spin–orbit coupling rest on a further run, with no atom moved. All the others leave it out. In our tests on six compounds, our DFT code and VASP differed by 0.01 eV per atom on average in the coupling's effect on the formation energy.", "The hull is built from a list of measured and predicted phases of these elements, in the same method. Most of those were relaxed by a learned potential and then loosely by DFT, which in a few left the potential's cell as it was.", "Without spin–orbit coupling, which lowers free atoms of Tl, Pb, Bi and Po, the cohesive energy is too high.", "The formation energy is relative to bcc Ra, hcp Zn and rhombohedral Bi.", "Our list of phases has no other structure of this formula, so none was compared.", "Nearly all the compounds of Ra from which the hull is built are copies of like elements' compounds, so a missing competing phase is likelier than usual.", "Radium has no stable isotope, so this crystal is radioactive.", "Its two gaps alone don't show whether spin–orbit coupling has inverted the bands.", "Without spin–orbit coupling, the gap in r²SCAN+rVV10 of a compound of Pb, Bi or Po can be far wider than the real one, as it is in PbTe and Bi₂Te₃.", "With spin–orbit coupling a gap in r²SCAN+rVV10 is usually too narrow, unless the bands are inverted, so it needn't be nearer the real one than the gap without."], "caution": "Some of these results are doubtful; see the notes after them.", "structure": {"cell": {"a": 7.483, "b": 14.729, "c": 7.229}, "sites": [["Ra", "8j", 0.2036, 0.3637, 0], ["Zn", "4a", 0, 0, 0.25], ["Bi", "8j", 0.2026, 0.1101, 0]], "relaxed_in": "r²SCAN+rVV10", "before_relaxation": {"source": "a guess, made by putting other elements into another crystal's structure, with its cell estimated from like compounds, by learned potentials and a fit to DFT's volumes", "space_group": "Ibam", "cell": {"a": 7.582, "b": 14.687, "c": 7.357}, "sites": [["Ra", "8j", 0.1995, 0.3627, 0], ["Zn", "4a", 0, 0, 0.25], ["Bi", "8j", 0.1992, 0.1088, 0]]}}, "values": {"formation_energy_eV_per_atom": -0.838, "energy_above_hull_meV_per_atom": 0, "cohesive_energy_eV_per_atom": 2.86, "band_gap_eV": 0.64, "gap_is_direct": false, "least_direct_gap_eV": 0.72, "density_g_per_cm3": 7.8, "volume_Å3_per_atom": 39.84, "magnetic_order": "none", "formation_energy_with_spin_orbit_eV_per_atom": -0.827, "band_gap_with_spin_orbit_eV": 0.06, "least_direct_gap_with_spin_orbit_eV": 0.19, "dimensions_of_bonding": 3, "is_polar": false, "nearest_neighbours_Å": {"Zn–Bi": 2.86, "Ra–Zn": 3.5}, "neighbours": {"Ra": "2 Zn at 3.50 Å and 6 Bi at 3.70 to 3.77 Å", "Zn": "4 Bi at 2.86 Å and 4 Ra at 3.50 Å", "Bi": "2 Zn at 2.86 Å (78° apart) and 6 Ra at 3.70 to 3.77 Å"}, "shortest_distances_of_other_pairs_Å": {"Zn–Zn": 3.61}, "lowest_mixture_of_other_formulas": [{"formula": "Ra11Bi10", "space_group": "Immm", "share_of_atoms": 0.572, "formation_energy_eV_per_atom": -1.016, "structure_is_by_analogy": true}, {"formula": "RaZn13", "space_group": "Fm-3c", "share_of_atoms": 0.215, "formation_energy_eV_per_atom": -0.179, "structure_is_by_analogy": true}, {"formula": "Ra2Bi3", "space_group": "Immm", "share_of_atoms": 0.213, "formation_energy_eV_per_atom": -0.848, "structure_is_by_analogy": true}], "energy_above_that_mixture_meV_per_atom": -38}, "notes_on_the_results": {"notes": ["With a gap as narrow as this crystal's, r²SCAN+rVV10 can put the wrong valley lowest, as it does in Ge.", "The relaxed crystal is itself among the listed phases, one built by analogy with a form of Ba₂ZnBi₂.", "No moments survive from a start with parallel spins.", "The band gap is indirect, from Γ to a point near k = (0, 1, 0.27). The least direct gap lies at a point near k = (0, 1, 0.2). Here k is in the reciprocal axes of the conventional cell."]}, "run_times": {"relaxation_and_ground_state": ["The learned potential PET-MAD, first guess at the structure, which DFT may not use (10 atoms): 11 s on 4 vCPUs (AMD EPYC).", "Our DFT code, r²SCAN+rVV10 single point, 3 runs (10 atoms): from 64 s (32 k-points) to 3.2 min (32 k-points, spin-polarised) on 4 vCPUs (Intel Xeon), summing to 5.6 min.", "Our DFT code, r²SCAN+rVV10 relaxation, 2 runs (10 atoms): 19 s (96 k-points, 2 steps) and 74 s (48 k-points, 8 steps) on 16 vCPUs (AMD EPYC).", "Our DFT code, r²SCAN+rVV10 single point with band energies (10 atoms, 72 k-points, bands at 76 k-points): 20 s on 16 vCPUs (AMD EPYC).", "Our DFT code, r²SCAN+rVV10 single point with band energies, 2 runs (10 atoms, 72 k-points): 66 s (bands at 13 k-points) and 73 s (bands at 10 k-points) on 4 vCPUs (Intel Xeon).", "Our DFT code, r²SCAN+rVV10+SOC single point with band energies, 2 runs (10 atoms, 32 k-points): 64 s (bands at 12 k-points) and 7.2 min (with a search for the band edges over many further k-points) on 16 vCPUs (AMD EPYC).", "Together these used 3.2 vCPU-hours."]}}